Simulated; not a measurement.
{"formula": "CaCoGa2", "space_group": "Cmcm", "property": "relaxed structure and formation energy", "method": {"name": "r²SCAN", "program": "dft", "known_error": "On magnetic metals in our tests, it missed measured formation enthalpies by 0.08 eV per atom and volumes by 2% on average. Its competing phases and elements may have used any of our builds. Put on one zero, their energies agreed within 0.13 meV per atom in nine of ten, but about one magnetic run in fifty ended in another state."}, "notes": ["A learned potential took the relaxation's first steps, and DFT finished it. No distortion of lower symmetry was looked for, except any that an order of spins or orbitals brings, so the crystal may be unstable against one.", "The hull is built from a list of measured and predicted phases of these elements, in the same method. Most of those were relaxed by a learned potential and then loosely by DFT, which in a few left the potential's cell as it was.", "In our tests the cohesive energies of 22 transition metals missed by 0.4 eV per atom on average, and a compound carries its elements' errors in proportion.", "The states at the Fermi level are averaged over about 0.1 eV.", "The formation energy is relative to fcc Ca, ferromagnetic fcc Co (lower in r²SCAN than its usual form) and α-Ga.", "Our list of phases has no other structure of this formula, so none was compared.", "r²SCAN puts the magnetic metals Cr, Fe and Co too low in energy beside many of their compounds, so one that has been made can seem unstable, most of all where that element is among its competing phases. In our tests, the formation energies of CoSb, Co₂P, Zr₂Co, HfCo₂, FeGe, FeSi and Cr₃Si lay about 0.1 to 0.2 eV per atom above measured ones, but those of Pt's alloys with Cr or Fe (CrPt₃, FePt, FePt₃ and Fe₃Pt) lay about as far below."], "caution": "Some of these results are doubtful; see the notes after them.", "values": {"formation_energy_eV_per_atom": -0.326, "energy_above_hull_meV_per_atom": 125, "cohesive_energy_eV_per_atom": 3.45, "band_gap_eV": 0.0, "states_at_fermi_level_per_eV_per_atom": 0.67, "unenhanced_sommerfeld_coefficient_mJ_per_K2_per_mol_of_atoms": 1.57, "density_g_per_cm3": 5.47, "volume_Å3_per_atom": 18.11, "magnetic_order": "antiferromagnetic", "kind_of_order_is_decided_in_this_method": true, "net_moment_μB_per_formula_unit": 0.0, "dimensions_of_bonding": 3, "is_polar": false, "nearest_neighbours_Å": {"Co–Ga": 2.44, "Ca–Co": 2.87}, "neighbours": {"Ca": "3 Co (1 at 2.87 and 2 at 3.13 Å), 10 Ga (4 at 3.15, 2 at 3.19 and 4 at 3.36 Å) and 2 Ca at 3.62 Å", "Co": "6 Ga (2 at 2.44 and 4 at 2.45 Å) and 3 Ca (1 at 2.87 and 2 at 3.13 Å)", "Ga": "3 Co (1 at 2.44 and 2 at 2.45 Å), 3 Ga (1 at 2.62 and 2 at 2.76 Å) and 5 Ca (2 at 3.15, 1 at 3.19 and 2 at 3.36 Å)"}, "lowest_mixture_of_other_formulas": [{"formula": "CaGa2", "space_group": "P6_3/mmc", "share_of_atoms": 0.75, "formation_energy_eV_per_atom": -0.601, "structure_is_from": "the Materials Project"}, {"formula": "Co", "share_of_atoms": 0.25}], "energy_above_that_mixture_meV_per_atom": 125}, "structure": {"cell": {"a": 4.014, "b": 10.526, "c": 6.86}, "sites": [["Ca", "4c", 0, 0.0551, 0.25], ["Co", "4c", 0, 0.7828, 0.25], ["Ga", "8f", 0, 0.3313, 0.059]], "relaxed_in": "r²SCAN", "before_relaxation": {"source": "a calculated one from the Alexandria database", "space_group": "Cmcm", "cell": {"a": 4.005, "b": 10.489, "c": 6.991}, "sites": [["Ca", "4c", 0, 0.0561, 0.25], ["Co", "4c", 0, 0.7829, 0.25], ["Ga", "8f", 0, 0.3343, 0.0563]]}}, "notes_on_the_results": {"notes": ["The relaxed crystal is itself among the listed phases, one built by analogy with a form of CaNiGa₂.", "DFT often gives a metal weak moments that the real one lacks, so this one's may not be real."]}, "run_times": {"relaxation_and_ground_state": ["The learned potential PET-OMat, first guess at the structure, which DFT may not use (8 atoms): 6 s on 4 vCPUs (AMD EPYC).", "r²SCAN single point, 11 runs (8 atoms): from 10 s (320 k-points, light settings) to 36 s (360 k-points, spin-polarised, light settings) on 4 vCPUs, summing to 3.8 min.", "r²SCAN single point, 12 runs (spin-polarised): from 12 s (16 atoms, 160 k-points, light settings) to 75 s (16 atoms, 384 k-points) on 16 vCPUs (AMD EPYC), summing to 4.5 min.", "r²SCAN relaxation, 7 runs: from 8 s (8 atoms, 300 k-points, 6 steps) to 2.0 min (16 atoms, 384 k-points, spin-polarised, 6 steps) on 16 vCPUs (AMD EPYC), summing to 4.0 min.", "r²SCAN single point with band energies (8 atoms, 768 k-points, bands at 286 k-points, spin-polarised): 87 s on 16 vCPUs (Intel Xeon).", "Together these used 2.9 vCPU-hours."]}}